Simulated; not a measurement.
{"compound": "Ti(hmds)(C5H5)Cl2", "formula": "C11H23Cl2NSi2Ti", "g_per_mol": 344.2, "ligands_with_charges_guessed_from_their_bond_lengths": {"hmds": "C[Si](C)(C)[N-][Si](C)(C)C, bound by 1 N", "C5H5": "c1cc[cH-]c1, bound by 5 C", "Cl": "[Cl-], bound by 1 Cl"}, "crystal": "The start is a measured structure (Laurent and Legros, 1993, doi:10.1107/S0108270192007315; COD 2001884). As it's used here, it's in P-1 and is made of molecules, with 2 C11H23Cl2NSi2Ti in a primitive cell.", "method": "Plane-wave PAW DFT in VASP 6.6.1, at 520 eV, without spin–orbit coupling. rev-vdW-DF2 relaxed the crystal, with its cell and in its starting symmetry unless a mode at Γ proved clearly unstable, and the free molecule. r²SCAN-D4, r²SCAN+rVV10 and, in all but the dearest crystals, PBE0-D4 are single points on those structures. The compound is taken to stay this crystal and to evaporate whole: melting, other crystal forms, the loss of a ligand and decomposition weren't calculated, so a value doesn't show that it can be sublimed. Each molecule is in a cube that keeps it over 9 Å from its images, with a dipole correction. The crystal's k-mesh is 3×2×2 for its energies, in a primitive cell of 6.7×8.8×14.1 Å. PBE0's exact exchange is cut off at 7 Å in both phases. No larger or smaller molecule was tried in the vapour. Its vibrations weren't calculated, so it has no vapour pressure, and the crystal's stability is untested.", "known_errors": ["In a check against measurements, rev-vdW-DF2 met our marks for enthalpies and temperatures, but missed our mark for changes between like compounds. They're mostly halides, carbonyls, cyclopentadienyls and β-diketonates, with no amide or alkoxide. Some vibrations, single points and gases' shapes were redone after its first scores.", "On 69 measured crystals the enthalpy's mean error was 13% in rev-vdW-DF2, 13% in r²SCAN-D4, 19% in r²SCAN+rVV10 and 11% in PBE0-D4, with biases of +8%, +3%, +17% and +3%. Part of that is the measurements', as two of one compound differ by 13% on average, in the 39 that have several. In rev-vdW-DF2 the change between 92 like pairs was off by 14 kJ/mol (81% of its mean size), with the right sign in 40 of the 53 changes of 10 kJ/mol or more.", "On 29, the kelvins at which a measured pressure is reached were off by 8%, 12%, 8% and 12%, in that order of methods, and the pressures by a mean 1.0, 1.6, 1.0 and 1.7 powers of ten. For the 16 metal-organics, hypothetical packings included, log10 of the calculated pressure over the measured one averaged +1.2, +1.9, +0.1 and +2.4, and 9 M(acac)3's entropies of sublimation were 12 to 20% too high, which r²SCAN+rVV10's high enthalpies offset.", "Hypothetical packings were off by 24% in 25 enthalpies and 15% in 6 temperatures, in rev-vdW-DF2. The worst temperature, ZrBr4's, was off by -44%.", "A second DFT program, our DFT code, repeated 44 early crystals' static energies on the same structures. It differed by a mean 1.5% in r²SCAN+rVV10, but was always lower in rev-vdW-DF2: by 4 to 7% for compounds with carbon, and by up to 18% for halides.", "In small crystals, 680 eV (six tested) or finer grids (five) moved the static energies by 0.6% at most. Another 3 Å on the least vacuum and the mesh's least repeat (eleven) moved them by up to 0.3%, or 2% in SbI3. A larger cell for the vibrations moved six crystals' entropies by up to 1.6%, and their lowest optical modes by up to 7%, but in 39 whose first cell had forces of over 0.04 eV/Å it moved the entropy by up to 6%, and in 17 of those a low mode by 10 to 58%. ", "For a random 30 early molecules of over 35 atoms, a longer search of the gas's shapes, from another seed, gained at most 0.6 kJ/mol (0.3% of the static energy). "], "spin": {"net_unpaired_electrons": "0", "about": "No other spin of the crystal's own molecule was calculated."}, "sublimation": [{"change": "Ti(hmds)(C5H5)Cl2, crystal → Ti(hmds)(C5H5)Cl2, gas", "static_energy_kJ_per_mol": {"rev-vdW-DF2": 123.3, "r²SCAN-D4": 107.5, "r²SCAN+rVV10": 124.4, "PBE0-D4": 107.0, "range": "17.4 kJ/mol, 15% of their mean size"}, "enthalpy_at_298_K_kJ_per_mol_guessed_as_2RT_less": {"rev-vdW-DF2": 118.3, "r²SCAN-D4": 102.6, "r²SCAN+rVV10": 119.4, "PBE0-D4": 102.0, "range": "17.4 kJ/mol, 16% of their mean size"}}], "parts_of_the_first_static_energy_kJ_per_mol": {"parting_the_rigid_molecules_in_rev-vdW-DF2": 129.0, "their_relaxing_in_the_gas_in_rev-vdW-DF2": -5.7, "the_D4_term_of_r²SCAN-D4": 69.0, "the_D4_term_of_PBE0-D4": 115.0}, "in_rev-vdW-DF2": {"mean_bonds_Å": {"measured": {"Ti–Cl": 2.274, "Ti–N": 1.881, "Ti–C": 2.37}, "relaxed_crystal": {"Ti–Cl": 2.283, "Ti–N": 1.895, "Ti–C": 2.393}, "gas": {"Ti–Cl": 2.257, "Ti–N": 1.904, "Ti–C": 2.4}}, "crystal": {"density_g_per_cm3": 1.4, "short_contacts_between_molecules_Å": {"C···C": 3.22, "Cl···H": 2.8, "H···H": 2.23}, "space_group": "P-1", "hall_symbol": "-P 1", "cell_Å_and_degrees": [6.726, 8.786, 14.09, 84.244, 86.832, 80.483], "fractional_sites": "Ti 0.1208 0.2063 0.6651; Cl 0.9415 0.0164 0.7266; Cl 0.8639 0.3814 0.6015; Si 0.3196 0.1789 0.8691; Si 0.1398 0.5015 0.7807; N 0.1930 0.2962 0.7724; C 0.1363 0.1886 0.9749; C 0.5660 0.2425 0.8922; C 0.3959 0.9688 0.8477; C 0.2726 0.5657 0.8806; C 0.2324 0.6078 0.6688; C 0.8635 0.5673 0.8074; C 0.3856 0.0165 0.6131; C 0.2430 0.0354 0.5402; C 0.4608 0.1580 0.6143; C 0.2273 0.1886 0.4972; C 0.3599 0.2656 0.5437; H 0.0059 0.1345 0.9604; H 0.0784 0.3083 0.9909; H 0.2062 0.1261 0.0398; H 0.5540 0.3247 0.9469; H 0.6330 0.2953 0.8263; H 0.6742 0.1390 0.9159; H 0.2765 0.9146 0.8214; H 0.4376 0.9076 0.9178; H 0.5312 0.9504 0.7999; H 0.2516 0.5018 0.9507; H 0.2046 0.6876 0.8870; H 0.4352 0.5626 0.8650; H 0.1638 0.5855 0.6036; H 0.3979 0.5779 0.6593; H 0.1954 0.7333 0.6766; H 0.7656 0.5411 0.7533; H 0.8378 0.6939 0.8115; H 0.8177 0.5122 0.8771; H 0.4298 0.9107 0.6591; H 0.1595 0.9467 0.5225; H 0.5740 0.1805 0.6609; H 0.1274 0.2412 0.4406; H 0.3788 0.3863 0.5282"}, "gas": {"Ti(hmds)(C5H5)Cl2": {"search": "The learned potential OrbMol-v2 relaxed 24 shaken starts, with any groups turned, and no other isomer tried. DFT relaxed the shape that it has in the crystal's start, and the potential's lowest. They ended within 0.3 kJ/mol. One ring was then turned halfway to its next atom and it was relaxed again, which gained under 0.3 kJ/mol, if anything.", "ligand_atoms_at_bonding_distance": "Ti has 5 C and 2 Cl and 1 N", "dipole_D": 3.4, "structure_Å": "Ti 0.503 -0.687 0.629; Cl 2.456 0.316 1.166; Cl -0.515 -0.616 2.639; Si 0.382 1.324 -1.879; Si -2.030 1.170 0.004; N -0.405 0.582 -0.462; C 0.615 3.155 -1.523; C -0.613 1.030 -3.458; C 2.089 0.638 -2.290; C -2.931 2.065 -1.394; C -3.176 -0.266 0.413; C -1.878 2.407 1.408; C 1.762 -2.305 -0.584; C 1.656 -2.833 0.734; C 0.460 -2.249 -1.143; C 0.294 -3.089 0.991; C -0.453 -2.714 -0.160; H 1.279 3.283 -0.653; H -0.327 3.681 -1.308; H 1.088 3.651 -2.386; H -1.424 1.752 -3.611; H -1.056 0.020 -3.471; H 0.068 1.101 -4.322; H 2.804 0.672 -1.459; H 2.476 1.286 -3.096; H 2.057 -0.384 -2.696; H -2.402 2.936 -1.805; H -3.874 2.434 -0.955; H -3.197 1.394 -2.224; H -2.848 -0.875 1.265; H -3.295 -0.921 -0.467; H -4.173 0.140 0.651; H -1.364 1.991 2.285; H -2.880 2.745 1.723; H -1.317 3.293 1.071; H 2.682 -1.977 -1.060; H 2.476 -2.948 1.438; H 0.197 -1.885 -2.133; H -0.123 -3.449 1.927; H -1.535 -2.752 -0.260"}}}, "run_times": ["r²SCAN single point on a molecule, to choose its spin, in VASP (40 atoms): 70 s on 16 vCPUs (AMD EPYC).", "rev-vdW-DF2 relaxation of a crystal and its cell in VASP (80 atoms): 2,000 s on 16 vCPUs (AMD EPYC).", "single points on a crystal, up to r²SCAN+rVV10, in VASP (80 atoms): 503 s on 16 vCPUs (AMD EPYC).", "single points on a crystal, up to PBE0, in VASP (80 atoms): 4,967 s on 16 vCPUs (Intel Xeon).", "rev-vdW-DF2 single point on a molecule in its crystal's shape, in VASP (40 atoms): 145 s on 16 vCPUs (AMD EPYC).", "a search of a molecule's shapes, with the learned potential OrbMol-v2 (40 atoms): 94 s on 8 vCPUs (Intel Xeon).", "rev-vdW-DF2 relaxation of a molecule in VASP, 3 runs (40 atoms): 727 to 1,323 s each on 16 vCPUs (AMD EPYC, Intel Xeon).", "single points on a molecule, up to r²SCAN+rVV10, in VASP (40 atoms): 392 s on 16 vCPUs (Intel Xeon).", "single points on a molecule, up to PBE0, in VASP (40 atoms): 253 s on 16 vCPUs (AMD EPYC)."]}